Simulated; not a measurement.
{"title": "Inhibitor's displacement, on α-cristobalite SiO₂(101) with 4.9 single silanols per nm²: first SiMe₃(NMe₂) binds at O–H and loses NMe₂ as HNMe₂; and in this step SiCl₄ displaces the grafted silyl group, which leaves with Cl", "sort": "inhibitor's displacement", "process": "Steps of this sort occur in area-selective deposition. These molecules and this surface are one of many combinations that were calculated for comparison, and need not be a working process.", "equation": "O–SiMe₃* + SiCl₄ → O–SiCl₃* + SiMe₃Cl", "notation": "A star marks what is bound to the surface. The atoms before a grafted atom count the surface's hydrogens that its ligands have taken, and it may be bonded to more. Me is methyl and NMe₂ is dimethylamido.", "surface": "α-cristobalite SiO₂(101) with 4.9 single silanols per nm², carrying the product of O–H* + SiMe₃(NMe₂) → O–SiMe₃* + HNMe₂. Its Si atom is bonded to one O of the face's own", "molecules": ["SiMe₃(NMe₂), (dimethylamino)trimethylsilane (DMATMS)", "SiCl₄, silicon tetrachloride"], "series": [{"series": "on α-cristobalite SiO₂(101) with 4.9 single silanols per nm²: first SiMe₃(NMe₂) binds at O–H and loses NMe₂ as HNMe₂; and in this step MCl₄ displaces the grafted silyl group, which leaves with Cl", "what_changes": "the central atom M", "here": "Si"}, {"series": "on α-cristobalite SiO₂(101) with 4.9 single silanols per nm²: first SiMe₃(NMe₂) binds at O–H and loses NMe₂ as HNMe₂; and in this step a precursor of Si displaces the grafted silyl group, which leaves with Cl", "what_changes": "the rest of the precursor", "here": "SiCl₄"}], "method": {"slab": "The slab was cut from the bulk crystal, with two sheets of tetrahedra. Its lowest layers are held at the bulk's places, and their cut bonds are capped with H. Its top was annealed with the learned potential PET-MAD-S 1.6, and r²SCAN+rVV10 then chose among several forms. The cell has r²SCAN+rVV10's own lattice constants. For this record DFT relaxed all but the 40 held atoms of the slab's 124 (Si₃₃C₃H₂₄O₆₄), in a periodic cell of 12.86 by 12.86 Å at 99° (1.63 nm²) that is 27.5 Å high.", "dft": "Plane-wave PAW DFT in our DFT code, with a cutoff of 540 eV (around which the plane waves fade out), the Γ point alone, Gaussian smearing of 0.01 eV and a dipole correction. Each gas is one molecule in a box, at the same cutoff. Structures were converged on r²SCAN+rVV10's own forces, to 0.03 eV/Å unless a doubt says otherwise, by our optimiser, in which a learned potential only chooses the next point. Each energy is then a single point with a search for lower electronic states, magnetic ones included. The values in HSE06-D3(BJ), rev-vdW-DF2, RPBE and ωB97M-V are such single points on r²SCAN+rVV10's structures, and not those methods' own minima or saddles. RPBE has no dispersion term, so can put a state that dispersion binds, as it does a large adsorbed molecule, far too high.", "search": "Paths were searched with the potential PET-MAD (PET-MAD-S 1.6, learned from r²SCAN without spin), with D3(BJ) added. From 2 choices of reacting atoms it relaxed 258 poses with the bonds half made, tried to climb from 33 of them to saddles, and drove the bonds from 20 other starts, and found 5 paths, repeats included. A second learned potential made 145 further searches for saddles and relaxed 200 poses of the adsorbed gas. The path that is given began as the second potential's proposal. 6 of the lowest paths were then tried in DFT. The record gives one that runs downhill from the gas if there is one, and otherwise the lowest, preferring those without side reactions. Each saddle has a negative curvature in DFT, and was followed down on both sides. A lower path, or another reaction altogether, may exist. Any barrier between the gas and the path's start wasn't searched for in DFT.", "clusters": "A value “on a cluster” is the slab's in ωB97M-V, plus the named method's less ωB97M-V's on C3H12Cl4OSi3, which is cut from each structure around the reacting atoms, with H on its 3 cut bonds. A gas is its own cluster. Those runs are our DFT code's, all-electron and scalar-relativistic, with the functionals in x2c-TZVPPall with added diffuse functions, and with no counterpoise correction. CCSD(T) is on restricted Hartree–Fock orbitals, with a frozen core and frozen natural orbitals, in x2c-TZVPPall, and MP2 adds the step to x2c-QZVPPall with diffuse functions, without extrapolating. Whatever the cluster leaves out, such as most of a molecule's binding by dispersion, stays the hybrid's. As a test of the cut, the change from r²SCAN+rVV10 to ωB97M-V in the barrier differs by 0.02 eV between cluster and slab, or 1% of that value.", "zero_point_terms": "They are harmonic, from the vibrations of 20 atoms at and around the reacting bonds, with all the others held. Each is for r²SCAN+rVV10's own states, and needn't suit a method whose value is between others.", "warnings": "The optimiser's points go through the program's interface for dynamics, which can warn of a trajectory's energy whenever the search jumps to an unrelated structure. A real change of electronic state at a given structure shows against its single point, and is then listed as a doubt."}, "known_errors": ["This sort of step hasn't been checked against measurements. Where 17 of our saddles' energies from the gas were set against experiments, mostly for small molecules on silicon and metals, r²SCAN+rVV10 was off by 0.38 eV on average (70% of their mean size), and too low in 16. On the same structures the error was 0.30 eV (55%) in rev-vdW-DF2, 0.28 eV (51%) in RPBE.", "In 97 random steps of this kind, searched with one potential, a second search with twice the tries found a path more than 0.1 eV lower, or one with no barrier, in 16, where barriers averaged 0.9 eV. Three slower ones hadn't ended, and neither search can find a mechanism that wasn't among its routes.", "On our structures, mostly of non-metals, VASP's single points repeated 133 of r²SCAN+rVV10's barriers to 0.008 eV on average (1% of their mean size), and 159 reaction energies to 0.012 eV (1%). A finer k-mesh moved such values by under 0.01 eV on average (under 1%), and by 0.17 eV at most.", "Energies are electronic ones, extrapolated to no smearing, with no zero-point, thermal or entropy terms and no spin–orbit coupling. They hold for this slab and coverage, and the slab's size wasn't varied for this case."], "reacting_bonds": {"site_and_mechanism": "across the silyl group's Si–O bond", "bonds_to_form": ["Si125–O98", "Si112–Cl126"], "bonds_to_break": ["Si112–O98"], "bonds_free_to_break_or_stay": ["Si125–Cl126"]}, "outcome": "One saddle was found on the path.", "values": [{"quantity": "barrier", "definition": "The energy of the saddle less that of the path's start.", "eV": {"r²SCAN+rVV10": 2.81, "CCSD(T) on a cluster": 2.96, "HSE06-D3(BJ)": 2.93, "rev-vdW-DF2": 2.78, "RPBE": 3.82, "ωB97M-V": 2.74}, "agreement": "The slab's 4 methods with dispersion span 0.19 eV, or 7% of r²SCAN+rVV10's value.", "zero_point_term_to_add_eV": {"r²SCAN+rVV10": 0.03}}, {"quantity": "saddle's energy from the gas", "definition": "The energy of the saddle less that of the reactants apart. It's negative where the saddle lies below the gas's level.", "eV": {"r²SCAN+rVV10": 2.35, "CCSD(T) on a cluster": 2.47, "HSE06-D3(BJ)": 2.4, "rev-vdW-DF2": 2.4, "RPBE": 4.13, "ωB97M-V": 2.25}, "agreement": "The slab's 4 methods with dispersion agree on the sign, and span 0.15 eV, or 6% of r²SCAN+rVV10's value. RPBE, without dispersion, has the same sign as r²SCAN+rVV10.", "zero_point_term_to_add_eV": {"r²SCAN+rVV10": 0.04}}, {"quantity": "reverse barrier", "definition": "The energy of the saddle less that of the path's end.", "eV": {"r²SCAN+rVV10": 2.98, "CCSD(T) on a cluster": 3.12, "HSE06-D3(BJ)": 3.13, "rev-vdW-DF2": 2.93, "RPBE": 4.03, "ωB97M-V": 2.91}, "agreement": "The slab's 4 methods with dispersion span 0.22 eV, or 7% of r²SCAN+rVV10's value.", "zero_point_term_to_add_eV": {"r²SCAN+rVV10": 0.01}}, {"quantity": "largest rise", "definition": "Each method's own largest rise from one state to a later one, between the reactants and the products, among the states that it calculated. In r²SCAN+rVV10 it's from the path's start to the saddle.", "eV": {"r²SCAN+rVV10": 2.81, "CCSD(T) on a cluster": 2.96, "HSE06-D3(BJ)": 2.93, "rev-vdW-DF2": 2.78, "RPBE": 4.13, "ωB97M-V": 2.74}, "agreement": "The slab's 4 methods with dispersion span 0.19 eV, or 7% of r²SCAN+rVV10's value.", "zero_point_term_to_add_eV": {"r²SCAN+rVV10": 0.03}}, {"quantity": "adsorption energy", "definition": "The energy of the path's start less that of the reactants apart. It's negative where the gas binds, before it reacts. Only places near the reacting sites were searched.", "eV": {"r²SCAN+rVV10": -0.46, "CCSD(T) on a cluster": -0.49, "HSE06-D3(BJ)": -0.53, "rev-vdW-DF2": -0.38, "RPBE": 0.31, "ωB97M-V": -0.48}, "agreement": "The slab's 4 methods with dispersion agree on the sign, and span 0.15 eV, or 33% of r²SCAN+rVV10's value. RPBE, without dispersion, has the opposite sign to r²SCAN+rVV10.", "zero_point_term_to_add_eV": {"r²SCAN+rVV10": 0.02}}, {"quantity": "reaction energy", "definition": "The energy of the products apart less that of the reactants apart. It's negative where the step releases energy. The surface after was relaxed from this path's end, and may not be in its lowest form.", "eV": {"r²SCAN+rVV10": -0.18, "CCSD(T) on a cluster": -0.18, "HSE06-D3(BJ)": -0.21, "rev-vdW-DF2": -0.13, "RPBE": -0.21, "ωB97M-V": -0.17}, "agreement": "The slab's 4 methods with dispersion agree on the sign, and span 0.08 eV, or 44% of r²SCAN+rVV10's value. RPBE, without dispersion, has the same sign as r²SCAN+rVV10.", "zero_point_term_to_add_eV": {"r²SCAN+rVV10": 0.0}}, {"quantity": "reaction energy before anything leaves", "definition": "The energy of the path's end less that of the reactants apart.", "eV": {"r²SCAN+rVV10": -0.63, "CCSD(T) on a cluster": -0.65, "HSE06-D3(BJ)": -0.73, "rev-vdW-DF2": -0.52, "RPBE": 0.1, "ωB97M-V": -0.65}, "agreement": "The slab's 4 methods with dispersion agree on the sign, and span 0.21 eV, or 33% of r²SCAN+rVV10's value. RPBE, without dispersion, has the opposite sign to r²SCAN+rVV10.", "zero_point_term_to_add_eV": {"r²SCAN+rVV10": 0.03}}, {"quantity": "desorption energy of what leaves", "definition": "The energy of the products apart less that of the path's end. It includes the surface's relaxation afterwards, and no barrier to it was searched for.", "eV": {"r²SCAN+rVV10": 0.46, "CCSD(T) on a cluster": 0.47, "HSE06-D3(BJ)": 0.53, "rev-vdW-DF2": 0.39, "RPBE": -0.31, "ωB97M-V": 0.49}, "agreement": "The slab's 4 methods with dispersion agree on the sign, and span 0.14 eV, or 30% of r²SCAN+rVV10's value. RPBE, without dispersion, has the opposite sign to r²SCAN+rVV10.", "zero_point_term_to_add_eV": {"r²SCAN+rVV10": -0.03}}], "rate_constants": {"about": "log₁₀ of rates in s⁻¹ over one saddle at one site, by harmonic transition-state theory. Each takes its method's energies, and r²SCAN+rVV10's quantum vibrations of the atoms that the zero-point terms cover, with those under 50 cm⁻¹ raised to that. The spread is that of the methods with dispersion. It isn't the whole error, since tunnelling, other paths, anharmonic motion and the other atoms' entropy are left out. None is given where a barrier is too low for the theory, or from a molecule that the method binds by under 3kT. They haven't been checked against measurements, and aren't rates of growth or etching.", "tables": [{"of": "From the gas over the saddle. It's for a free site and an ideal gas at 1 Torr, and holds while adsorbed molecules mostly desorb again. None is given where they would mostly fill the site.", "rates": [{"celsius": 100, "log10_per_second": {"r²SCAN+rVV10": -33.4, "CCSD(T) on a cluster": -35.0, "HSE06-D3(BJ)": -34.0, "rev-vdW-DF2": -34.1, "RPBE": -57.4, "ωB97M-V": -32.1}, "spread_in_decades": 2.9}, {"celsius": 200, "log10_per_second": {"r²SCAN+rVV10": -26.5, "CCSD(T) on a cluster": -27.8, "HSE06-D3(BJ)": -27.0, "rev-vdW-DF2": -27.0, "RPBE": -45.4, "ωB97M-V": -25.4}, "spread_in_decades": 2.4}, {"celsius": 300, "log10_per_second": {"r²SCAN+rVV10": -21.9, "CCSD(T) on a cluster": -23.0, "HSE06-D3(BJ)": -22.4, "rev-vdW-DF2": -22.4, "RPBE": -37.6, "ωB97M-V": -21.1}, "spread_in_decades": 1.9}, {"celsius": 400, "log10_per_second": {"r²SCAN+rVV10": -18.7, "CCSD(T) on a cluster": -19.6, "HSE06-D3(BJ)": -19.1, "rev-vdW-DF2": -19.1, "RPBE": -32.0, "ωB97M-V": -18.0}, "spread_in_decades": 1.6}]}, {"of": "From the path's start over the saddle. The molecule can desorb instead, so this doesn't rank gases by how readily they react.", "rates": [{"celsius": 100, "log10_per_second": {"r²SCAN+rVV10": -27.8, "CCSD(T) on a cluster": -29.8, "HSE06-D3(BJ)": -29.4, "rev-vdW-DF2": -27.4, "RPBE": null, "ωB97M-V": -26.8}, "spread_in_decades": 3.0}, {"celsius": 200, "log10_per_second": {"r²SCAN+rVV10": -19.8, "CCSD(T) on a cluster": -21.3, "HSE06-D3(BJ)": -21.1, "rev-vdW-DF2": -19.5, "RPBE": null, "ωB97M-V": -19.0}, "spread_in_decades": 2.3}, {"celsius": 300, "log10_per_second": {"r²SCAN+rVV10": -14.5, "CCSD(T) on a cluster": -15.8, "HSE06-D3(BJ)": -15.6, "rev-vdW-DF2": -14.3, "RPBE": null, "ωB97M-V": -13.9}, "spread_in_decades": 1.9}, {"celsius": 400, "log10_per_second": {"r²SCAN+rVV10": -10.8, "CCSD(T) on a cluster": -12.0, "HSE06-D3(BJ)": -11.8, "rev-vdW-DF2": -10.6, "RPBE": null, "ωB97M-V": -10.3}, "spread_in_decades": 1.7}]}, {"of": "Backwards from the path's end over the saddle. The molecule can desorb instead, so this doesn't rank gases by how readily they react.", "rates": [{"celsius": 100, "log10_per_second": {"r²SCAN+rVV10": -30.1, "CCSD(T) on a cluster": -32.0, "HSE06-D3(BJ)": -32.1, "rev-vdW-DF2": -29.3, "RPBE": null, "ωB97M-V": -29.1}, "spread_in_decades": 3.0}, {"celsius": 200, "log10_per_second": {"r²SCAN+rVV10": -21.6, "CCSD(T) on a cluster": -23.1, "HSE06-D3(BJ)": -23.2, "rev-vdW-DF2": -21.0, "RPBE": null, "ωB97M-V": -20.8}, "spread_in_decades": 2.4}, {"celsius": 300, "log10_per_second": {"r²SCAN+rVV10": -16.1, "CCSD(T) on a cluster": -17.3, "HSE06-D3(BJ)": -17.4, "rev-vdW-DF2": -15.6, "RPBE": null, "ωB97M-V": -15.4}, "spread_in_decades": 2.0}, {"celsius": 400, "log10_per_second": {"r²SCAN+rVV10": -12.2, "CCSD(T) on a cluster": -13.2, "HSE06-D3(BJ)": -13.3, "rev-vdW-DF2": -11.8, "RPBE": null, "ωB97M-V": -11.6}, "spread_in_decades": 1.7}]}]}, "notes": ["A separate search over sites and conformers found no product of this equation alone that lies more than 0.05 eV below this path's."], "states": {"about": "All of these are r²SCAN+rVV10's, unless a key names another method. An atom's number is its place in the cell, and a bonded neighbour is any atom within about 1.3 times the sum of the covalent radii, which at a saddle can be a mere contact. Energies count from the surface before the step, with any arriving gas far away. An imaginary wavenumber is from DFT's curvature along a direction that the optimiser's model gave, so its size is a lower limit. A slab's gap and edges are those of the whole thin slab at its k-points, surface states and underside included, so they aren't the material's own. Where a molecule has no bound empty level, its LUMO is a state of its box. The dipole is the whole cell's, and is positive where its positive end is on top.", "in_order": [{"state": "the surface before the step", "is": "a minimum", "lengths_Å": {"Si112–O98": 1.67}, "bonded_neighbours_Å": {"O98": "Si74 1.60, Si112 1.67", "Si112": "O98 1.67, C121 1.86, C117 1.86, C113 1.86"}, "bader_charges_e": {"O98": -1.69, "Si112": 3.05}, "gap_eV": {"r²SCAN+rVV10": 5.97, "HSE06-D3(BJ)": 6.82}, "band_edges_from_the_vacuum_eV": {"r²SCAN+rVV10": {"highest_filled": -7.32, "lowest_empty": -1.35}, "HSE06-D3(BJ)": {"highest_filled": -7.99, "lowest_empty": -1.17}}, "dipole_e_Å": 0.13}, {"state": "the arriving gas", "is": "a molecule of SiCl₄", "lengths_Å": {"Si125–Cl126": 2.02}, "bonded_neighbours_Å": {"Si125": "Cl128 2.02, Cl127 2.02, Cl129 2.02, Cl126 2.02", "Cl126": "Si125 2.02"}, "bader_charges_e": {"Si125": 3.03, "Cl126": -0.76}, "homo_lumo_gap_eV": {"r²SCAN+rVV10": 7.08, "HSE06-D3(BJ)": 7.89}}, {"state": "the path's start", "is": "a minimum", "energy_eV": -0.46, "lengths_Å": {"Si125–O98": 6.47, "Si112–Cl126": 5.4, "Si112–O98": 1.67, "Si125–Cl126": 2.05}, "bonded_neighbours_Å": {"O98": "Si74 1.61, Si112 1.67", "Si112": "O98 1.67, C117 1.86, C121 1.86, C113 1.86", "Si125": "Cl127 2.01, Cl129 2.02, Cl128 2.02, Cl126 2.05", "Cl126": "Si125 2.05"}, "bader_charges_e": {"O98": -1.69, "Si112": 3.05, "Si125": 3.03, "Cl126": -0.76, "sum over the atoms from the gas": 0.02}, "gap_eV": {"r²SCAN+rVV10": 5.72, "HSE06-D3(BJ)": 6.58}, "dipole_e_Å": 0.3}, {"state": "the saddle", "is": "a saddle", "energy_eV": 2.35, "lengths_Å": {"Si125–O98": 1.72, "Si112–Cl126": 2.94, "Si112–O98": 2.35, "Si125–Cl126": 2.24}, "angles_deg": {"Si112–O98–Si125": 102, "Cl126–Si125–O98": 84, "O98–Si112–Cl126": 60, "Si125–Cl126–Si112": 74}, "imaginary_wavenumber_per_cm": 129, "bonded_neighbours_Å": {"O98": "Si74 1.70, Si125 1.72", "Si112": "C121 1.83, C117 1.84, C113 1.85", "Si125": "O98 1.72, Cl127 2.08, Cl128 2.09, Cl129 2.15, Cl126 2.24", "Cl126": "Si125 2.24"}, "bader_charges_e": {"O98": -1.66, "Si112": 2.83, "Si125": 3.06, "Cl126": -0.74}, "gap_eV": {"r²SCAN+rVV10": 4.51, "HSE06-D3(BJ)": 5.39}, "dipole_e_Å": 0.02}, {"state": "the path's end", "is": "a minimum", "energy_eV": -0.63, "lengths_Å": {"Si125–O98": 1.6, "Si112–Cl126": 2.11, "Si112–O98": 6.21, "Si125–Cl126": 4.23}, "bonded_neighbours_Å": {"O98": "Si125 1.60, Si74 1.63", "Si112": "C121 1.85, C117 1.85, C113 1.86, Cl126 2.11", "Si125": "O98 1.60, Cl128 2.02, Cl127 2.02, Cl129 2.03", "Cl126": "Si112 2.11"}, "bader_charges_e": {"O98": -1.68, "Si112": 2.95, "Si125": 3.13, "Cl126": -0.79}, "gap_eV": {"r²SCAN+rVV10": 6.24, "HSE06-D3(BJ)": 7.01}, "dipole_e_Å": 0.19}, {"state": "the surface after the step", "is": "a minimum", "lengths_Å": {"Si125–O98": 1.6}, "bonded_neighbours_Å": {"O98": "Si125 1.60, Si74 1.63", "Si125": "O98 1.60, Cl129 2.02, Cl127 2.03, Cl128 2.03"}, "bader_charges_e": {"O98": -1.68, "Si125": 3.13}, "gap_eV": {"r²SCAN+rVV10": 6.56, "HSE06-D3(BJ)": 7.6}, "band_edges_from_the_vacuum_eV": {"r²SCAN+rVV10": {"highest_filled": -8.12, "lowest_empty": -1.56}, "HSE06-D3(BJ)": {"highest_filled": -9.03, "lowest_empty": -1.43}}, "dipole_e_Å": -0.03}, {"state": "the leaving gas", "is": "a molecule of SiC₃H₉Cl", "lengths_Å": {"Si112–Cl126": 2.08}, "bonded_neighbours_Å": {"Si112": "C121 1.86, C117 1.86, C113 1.86, Cl126 2.08", "Cl126": "Si112 2.08"}, "bader_charges_e": {"Si112": 2.96, "Cl126": -0.81}, "homo_lumo_gap_eV": {"r²SCAN+rVV10": 7.08, "HSE06-D3(BJ)": 7.35}}]}, "structures": {"about": "Positions in Å of the reacting groups and the atoms that hold them, with the vacuum along +z. The slab is periodic in its plane, so two bonded atoms may be printed a cell apart. The minima and saddles are r²SCAN+rVV10's.", "the path's start": "Si74 1.21 10.58 12.36; O98 1.31 11.24 13.83; Si112 1.12 10.74 15.41; C113 1.41 12.26 16.45; H114 2.37 12.72 16.22; H115 0.62 13.01 16.31; H116 1.42 12.01 17.51; C117 -0.61 10.08 15.61; H118 -0.79 9.77 16.64; H119 -0.77 9.21 14.97; H120 -1.36 10.82 15.35; C121 2.40 9.45 15.80; H122 3.40 9.85 15.68; H123 2.30 8.57 15.15; H124 2.30 9.10 16.83; Si125 6.11 14.70 16.44; Cl126 5.80 12.81 17.15; Cl127 7.93 14.75 15.57; Cl128 4.64 15.11 15.12; Cl129 6.04 15.99 17.98", "the saddle": "Si74 1.24 10.47 12.75; O98 1.38 10.42 14.44; Si112 0.98 8.48 15.69; C113 0.66 8.45 17.51; H114 1.52 8.70 18.13; H115 -0.20 9.03 17.82; H116 0.42 7.39 17.67; C117 -0.67 8.47 14.89; H118 -1.18 7.56 15.23; H119 -0.68 8.49 13.80; H120 -1.25 9.32 15.25; C121 2.37 7.35 15.28; H122 2.99 7.67 14.46; H123 1.96 6.36 15.05; H124 3.01 7.28 16.17; Si125 1.52 11.61 15.67; Cl126 3.17 10.30 16.43; Cl127 0.70 11.66 17.58; Cl128 2.83 13.21 15.40; Cl129 -0.24 12.55 14.86", "the path's end": "Si74 1.20 10.55 12.34; O98 1.20 11.22 13.82; Si112 3.17 6.20 16.90; C113 4.20 5.70 18.36; H114 5.26 5.83 18.15; H115 3.95 6.29 19.25; H116 4.03 4.64 18.60; C117 1.35 6.06 17.24; H118 1.13 5.06 17.61; H119 0.76 6.21 16.34; H120 1.02 6.78 18.00; C121 3.64 5.30 15.36; H122 3.07 5.65 14.50; H123 3.44 4.23 15.47; H124 4.71 5.40 15.13; Si125 0.64 10.97 15.31; Cl126 3.62 8.23 16.55; Cl127 0.17 9.02 15.56; Cl128 2.05 11.58 16.62; Cl129 -1.04 12.06 15.63"}, "run_times": ["search for the lowest product with the learned potential PET-MAD and D3(BJ), 2 runs (129 to 134 atoms): 361 to 604 s each on 16 vCPUs (AMD EPYC).", "first guesses at the step's saddles with the learned potential PET-MAD and D3(BJ), 2 runs (129 to 134 atoms): 273 to 742 s each on 16 vCPUs (AMD EPYC, Intel Xeon).", "relaxations with a learned potential, and not DFT, 3 runs (115 to 129 atoms): 30 to 44 s each on one shared H100.", "checks of the proposed structures with the learned potential PET-MAD and D3(BJ), 3 runs (129 to 134 atoms): 56 to 244 s each on 8 vCPUs (AMD EPYC, Intel Xeon).", "r²SCAN+rVV10 relaxation in our DFT code, with the learned potential PET-MAD choosing the steps, 16 runs (112 to 129 atoms): 32 to 103 s each on 16 vCPUs (AMD EPYC).", "r²SCAN+rVV10 single point in our DFT code, with a search for lower electronic states, 19 runs (112 to 129 atoms): 43 to 118 s each on 16 vCPUs (AMD EPYC, Intel Xeon).", "r²SCAN+rVV10 relaxation of a molecule in our DFT code, with the learned potential PET-MAD choosing the steps, 3 runs (5 to 22 atoms): 17 to 51 s each on 8 vCPUs (AMD EPYC, Intel Xeon).", "r²SCAN+rVV10 single point of a molecule in our DFT code, with a search for lower electronic states, 3 runs (5 to 22 atoms): 19 to 60 s each on 8 vCPUs (AMD EPYC, Intel Xeon).", "search for the step's paths with the learned potential PET-MAD and D3(BJ) (129 atoms): 7,044 s on 16 vCPUs (AMD EPYC).", "searches for saddles and their ends with a learned potential, and not DFT, 3 runs (129 atoms): 26 to 471 s each on one shared H100.", "turning groups about their bonds, with no energies: 2 s on 4 vCPUs (AMD EPYC).", "r²SCAN+rVV10 search for saddles and their ends in our DFT code, with the learned potential PET-MAD choosing the steps (129 atoms): 955 s on 16 vCPUs (AMD EPYC).", "rev-vdW-DF2 single point of a molecule in our DFT code, with a search for lower electronic states, 2 runs (5 to 14 atoms): 16 to 34 s each on 8 vCPUs (AMD EPYC, Intel Xeon).", "RPBE single point of a molecule in our DFT code, with a search for lower electronic states, 2 runs (5 to 14 atoms): 9 to 18 s each on 8 vCPUs (AMD EPYC).", "HSE06-D3(BJ) single point of a molecule in our DFT code, with a search for lower electronic states, 2 runs (5 to 14 atoms): 19 to 35 s each on 8 vCPUs (AMD EPYC).", "ωB97M-V single point of a molecule in our DFT code, with a search for lower electronic states, 2 runs (5 to 14 atoms): 65 to 86 s each on 8 vCPUs (AMD EPYC).", "rev-vdW-DF2 single point in our DFT code, with a search for lower electronic states (124 atoms): 71 s on 16 vCPUs (AMD EPYC).", "RPBE single point in our DFT code, with a search for lower electronic states (124 atoms): 34 s on 16 vCPUs (AMD EPYC).", "HSE06-D3(BJ) single point in our DFT code, with a search for lower electronic states (124 atoms): 19 s on one H200.", "ωB97M-V single point in our DFT code, with a search for lower electronic states (124 atoms): 26 s on one H200.", "rev-vdW-DF2 single points on 4 structures in our DFT code, with a search for lower electronic states (129 atoms): 166 s on 16 vCPUs (AMD EPYC).", "RPBE single points on 4 structures in our DFT code, with a search for lower electronic states (129 atoms): 117 s on 16 vCPUs (AMD EPYC).", "HSE06-D3(BJ) single points on 4 structures in our DFT code, with a search for lower electronic states (129 atoms): 48 s on one H200.", "ωB97M-V single points on 4 structures in our DFT code, with a search for lower electronic states (129 atoms): 106 s on one H200.", "r²SCAN+rVV10 force constants by finite differences in our DFT code, 5 runs (115 to 129 atoms): 404 to 3,198 s each on 16 vCPUs (AMD EPYC, Intel Xeon).", "r²SCAN+rVV10 force constants by finite differences in our DFT code, 2 runs (5 to 14 atoms): 69 to 294 s each on 8 vCPUs (AMD EPYC).", "single points of a molecule or a capped cluster in HSE06-D3(BJ), ωB97M-V, r²SCAN+rVV10, in a triple-zeta basis, in our DFT code, 7 runs (5 to 23 atoms): 6 to 49 s each on 8 vCPUs (AMD EPYC, Intel Xeon).", "CCSD(T) of a molecule or a capped cluster in a triple-zeta basis, with MP2 in a quadruple-zeta one, in our DFT code, 2 runs (9 to 18 atoms): 15 to 111 s each on 16 vCPUs (AMD EPYC, Intel Xeon).", "CCSD(T) of a molecule or a capped cluster in a triple-zeta basis, with MP2 in a quadruple-zeta one, in our DFT code, 2 runs (5 to 14 atoms): 14 to 137 s each on 8 vCPUs (AMD EPYC, Intel Xeon).", "CCSD(T) of a molecule or a capped cluster in a triple-zeta basis, with MP2 in a quadruple-zeta one, in our DFT code, 3 runs (23 atoms): 64 to 150 s each on 32 vCPUs (AMD EPYC, Intel Xeon)."]}